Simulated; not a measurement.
{"formula": "Mg3CdTe4", "space_group": "P-4m2", "property": "effective masses", "method": {"name": "r²SCAN+rVV10 without spin–orbit coupling or phonons, as the bare bands' conductivity masses, averaged over each edge's carriers at 300 K", "program": "The DFT code and BoltzTraP2 26.3.1", "known_error": "In our tests against HSE06 with spin–orbit coupling, r²SCAN's mean masses were 8% off for the electrons of 12 semiconductors and 13% off for the holes of nine, which were mostly too light."}, "notes": ["A carrier's mass is the harmonic mean over directions.", "The distance to the next band is the least at one k-point, among the states within 0.1 eV of the edge.", "Spin–orbit coupling on its heavy atoms can change the masses markedly.", "Spin–orbit coupling splits a degenerate valence top, and can make the holes' density-of-states mass lighter.", "The remaining notes are on the crystal's structure and ground state.", "The gap in r²SCAN+rVV10 is typically 20 to 30% too narrow, by our tests.", "With spin–orbit coupling a gap in r²SCAN+rVV10 is usually too narrow, so it needn't be nearer the real one than the gap without."], "structure": {"cell": {"a": 4.57, "c": 12.902}, "sites": [["Mg", "1a", 0, 0, 0], ["Mg", "2f", 0.5, 0.5, 0.2482], ["Cd", "1d", 0, 0, 0.5], ["Te", "2g", 0, 0.5, 0.1242], ["Te", "2g", 0, 0.5, 0.6286]], "relaxed_in": "r²SCAN+rVV10", "starting_structure": "a calculated one, made by putting other elements into a structure from the Materials Project or the Crystallography Open Database and relaxing it with the learned potential PET-OMat"}, "values": {"electron_mass_mₑ": 0.19, "electron_masses_by_direction_mₑ": {"in the ab plane": 0.19, "along c": 0.21}, "electron_density_of_states_mass_mₑ": 0.19, "effective_density_of_conduction_states_at_300_K_per_cm3": 2e+18, "conduction_bottom_at": "Γ", "distance_to_the_next_conduction_band_eV": 0.53, "hole_mass_mₑ": 0.93, "hole_masses_by_direction_mₑ": {"in the ab plane": 0.81, "along c": 1.3}, "hole_density_of_states_mass_mₑ": 2.3, "effective_density_of_valence_states_at_300_K_per_cm3": 8.8e+19, "valence_top_at": "Γ", "distance_to_the_next_valence_band_eV": 0.0}, "ground_state": {"method": "r²SCAN+rVV10", "program": "dft", "energy_above_hull_meV_per_atom": 2, "magnetic_order": "none"}, "notes_on_the_results": {"notes": ["Two bands meet at the valence top."]}, "run_times": {"this_property": ["r²SCAN+rVV10 single point with band energies (8 atoms, 32 k-points, bands at 30 k-points): 12 s on 4 vCPUs (AMD EPYC).", "r²SCAN+rVV10 single point with band energies, 5 runs (8 atoms, 32 k-points): from 10 s (bands at 102 k-points) to 28 s (bands at 320 k-points) on 16 vCPUs (AMD EPYC), summing to 99 s.", "BoltzTraP2, band interpolation and Boltzmann transport (8 atoms, 5 bands, 607 irreducible k-points): 13 s on 4 vCPUs (AMD EPYC).", "Together these used 28 vCPU-minutes."]}}